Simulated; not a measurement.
{"formula": "Ni3Ge", "space_group": "Pm-3m", "property": "plasma frequency and Fermi velocity", "method": {"name": "r²SCAN", "program": "The DFT code and BoltzTraP2 26.3.1", "known_error": "In our tests on 28 metals, its plasma frequencies missed the measured ones by 13% in the median and were mostly too high, most of all in the magnets Fe and FeSn, at 1.7 and 2.6 times the measured."}, "notes": ["BoltzTraP2 interpolated the bands from 168 irreducible k-points. The sums over the Fermi surface are at 300 K, without spin–orbit coupling. The plasma frequency is Drude's, unscreened. All electrons are taken to have one mean free path λ, which isn't calculated. Correlations that make electrons heavier are left out."], "caution": "The crystal's structure or ground state is in some doubt; see the notes after the results.", "structure": {"cell": {"a": 3.533}, "sites": [["Ni", "3c", 0, 0.5, 0.5], ["Ge", "1a", 0, 0, 0]], "relaxed_in": "r²SCAN", "starting_structure": "a calculated one from the Materials Project"}, "values": {"plasma_frequency_eV": 1.91, "rms_fermi_velocity_1e5_m_per_s": 1.63, "resistivity_times_mean_free_path_1e-16_ohm_m2": 25.3}, "ground_state": {"method": "r²SCAN", "program": "dft", "energy_above_hull_meV_per_atom": 0, "magnetic_order": "none"}, "notes_on_the_results": {"notes": ["The remaining notes are on the crystal's structure and ground state.", "Learned potentials relaxed some other structures of this formula and put them higher, and DFT didn't calculate them, so one may still be lower."]}, "run_times": {"this_property": ["r²SCAN single point with band energies, 3 runs (4 atoms, 11×11×11 k-mesh): from 6 s (bands at 84 k-points) to 13 s (bands at 320 k-points) on 4 vCPUs, summing to 26 s.", "BoltzTraP2, band interpolation and Boltzmann transport, 2 runs (4 atoms, 4 bands): 6 s (84 irreducible k-points) and 6 s (168 irreducible k-points) on 4 vCPUs (AMD EPYC).", "Together these used 2.5 vCPU-minutes."]}}